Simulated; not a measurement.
{"formula": "KMnSb", "space_group": "P4/nmm", "property": "altermagnetism and spin splitting", "method": {"name": "r²SCAN+rVV10", "program": "dft", "known_error": "Its classing of a given order agreed with a second analysis for all 137 antiferromagnets in our tests, so it is as sure as the calculated order and structure."}, "notes": ["These values belong to the calculated collinear order, which may well not be the real one, and another order would have others.", "In the calculated order, spins are opposed in all of the Mn–Mn pairs at 3.27 Å and in none at 4.63 Å. The real crystal's pattern can be another.", "The values leave out spin–orbit coupling.", "The remaining notes are on the crystal's structure and ground state.", "Without a U, the gap in r²SCAN+rVV10 of a compound with moments on an open d shell can be several times too narrow.", "With spin–orbit coupling a gap in r²SCAN+rVV10 is usually too narrow, so it needn't be nearer the real one than the gap without.", "r²SCAN+rVV10 can choose the wrong magnetic order, or give one to a crystal that really has none."], "values": {"is_altermagnet": false, "largest_spin_moment_within_a_sphere_μB": 4.25}, "measured": ["Measured: ordered moment 4.1 μB (powder, for Mn, 11 K, neutron diffraction)."], "structure": {"origin_choice": 2, "cell": {"a": 4.626, "c": 8.114}, "sites": [["K", "2c", 0.25, 0.25, 0.3492], ["Mn", "2a", 0.75, 0.25, 0], ["Sb", "2c", 0.25, 0.25, 0.8073]], "relaxed_in": "r²SCAN+rVV10", "starting_structure": "a measured one from the Crystallography Open Database"}, "ground_state": {"method": "r²SCAN+rVV10", "program": "dft", "energy_above_hull_meV_per_atom": 0, "magnetic_order": "antiferromagnetic"}, "notes_on_the_results": {"notes": ["It isn't an altermagnet, since an inversion takes one spin's atoms to the other's, which makes the two spins' bands the same at every k-point. None of the orders that were searched is one."]}}